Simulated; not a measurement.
{"material": "amorphous Hf₇₂Ti₂₈ oxide", "nominal_atomic_percent": {"Hf": 24.0, "O": 66.67, "Ti": 9.33}, "how_its_cells_were_made": "The learned potential PET-MAD-S 1.6 cooled 6 melts of about 100 atoms (starting temperature 4200 to 4500 K) at 93 to 99 K/ps, with its pressure corrected to DFT's, to 45% of their starting temperature, and then to 300 K in a few ps. VASP, in r²SCAN+rVV10 without spin, then relaxed each glass's atoms and volume at 0 K. Springs kept the hot anions from pairing. So fast a quench leaves more disorder than a real glass has, and the composition may really crystallise or unmix.", "cell": "Number 4 of 6. One cell's values scatter about the glass's.", "atoms_in_the_cell": {"Hf": 24, "O": 66, "Ti": 9}, "structure": {"method": "A learned potential's quench, last relaxed in r²SCAN+rVV10 by our DFT code.", "cubic_cell_side_angstrom": 10.557, "positions_angstrom": {"Hf": [[5.7, 6.89, 8.14], [8.58, 0.04, 3.85], [6.61, 2.07, 0.94], [7.59, 4.4, 3.67], [4.66, 4.97, 1.06], [0.11, 7.85, 4.28], [0.8, 0.82, 9.37], [4.67, 8.25, 0.26], [9.8, 2.13, 1.36], [7.91, 4.47, 6.78], [0.26, 5.18, 2.31], [2.56, 9.05, 8.45], [4.72, 2.54, 3.59], [3.14, 1.53, 6.34], [0.13, 9.08, 1.04], [3.11, 7.9, 3.23], [7.95, 7.64, 1.97], [8.8, 5.15, 9.83], [6.06, 7.25, 4.71], [6.41, 1.31, 6.23], [0.13, 2.62, 5.18], [1.42, 6.33, 9.87], [9.3, 10.37, 6.77], [4.37, 1.31, 9.32]], "O": [[4.94, 2.97, 0.09], [6.27, 0.7, 10.1], [7.37, 10.33, 5.49], [8.71, 8.82, 8.08], [3.9, 9.93, 9.78], [0.5, 9.38, 7.31], [9.29, 3.87, 8.19], [7.97, 6.11, 0.71], [1.64, 0.96, 4.99], [1.06, 3.2, 1.69], [0.96, 9.38, 9.79], [7.09, 2.84, 7.48], [0.73, 7.19, 1.09], [6.78, 5.34, 5.35], [4.01, 8.21, 7.33], [9.16, 3.86, 2.43], [6.58, 2.77, 4.62], [1.62, 7.21, 7.88], [4.04, 6.44, 4.71], [2.47, 1.85, 10.13], [0.04, 2.58, 10.01], [4.13, 5.67, 7.47], [10.18, 1.36, 7.77], [1.04, 4.01, 3.98], [3.79, 2.86, 7.9], [5.25, 6.27, 10.16], [7.38, 5.7, 8.34], [4.67, 1.07, 5.04], [9.93, 7.02, 5.99], [7.13, 8.82, 3.62], [7.73, 0.57, 7.95], [4.68, 8.79, 4.2], [1.45, 9.2, 2.91], [6.22, 8.55, 9.3], [9.89, 9.56, 4.98], [4.93, 0.74, 7.47], [3.76, 4.27, 2.85], [10.03, 6.62, 9.08], [8.75, 8.79, 0.26], [6.52, 7.64, 6.52], [4.19, 6.84, 1.87], [3.9, 9.35, 1.89], [2.95, 7.62, 9.95], [6.82, 6.25, 3.05], [10.39, 1.47, 3.34], [9.11, 4.03, 5.2], [2.72, 4.99, 0.47], [3.61, 3.38, 5.2], [6.17, 3.7, 2.24], [5.64, 0.99, 2.47], [9.45, 8.97, 2.68], [6.32, 8.8, 1.36], [0.63, 0.52, 1.19], [2.03, 5.41, 6.01], [1.68, 6.33, 3.35], [1.53, 2.92, 6.62], [1.7, 4.55, 8.84], [8.15, 1.15, 2.1], [3.05, 1.49, 2.81], [9.06, 1.41, 5.44], [9.12, 0.66, 10.02], [9.5, 6.47, 3.21], [2.37, 0.49, 7.98], [2.02, 8.07, 5.17], [0.06, 4.93, 0.27], [8.12, 3.09, 10.47]], "Ti": [[1.58, 0.63, 3.11], [3.02, 6.98, 6.3], [2.75, 4.26, 7.41], [8.67, 2.13, 8.75], [10.29, 7.71, 7.59], [2.7, 4.79, 4.3], [7.74, 9.68, 9.46], [5.49, 9.73, 2.78], [1.67, 3.45, 0.02]]}}, "density": {"method": "The volume that VASP's r²SCAN+rVV10 gave after the learned potential's quench.", "known_error": "It was 4% from the measured density (root mean square) in 45 oxide glasses and dense films.", "g_per_cm3": 8.14}, "thermal_conductivity": {"method": "Calculated by the harmonic theory of Allen and Feldman, in r²SCAN+rVV10 without spin, by our plane-wave PAW DFT code. That relaxed the cell's atoms again at its volume, to 0.003 eV/Å, and found its force constants by perturbation theory, at 500 eV and Γ. They were interpolated to 4×4×4 wavevectors, with the long-ranged forces of the Born charges. A mode's diffusivity sums its couplings to the others by the heat flux, and we gave that sum's delta function a Gaussian's standard deviation of 1.2 meV, which is four spacings of the lower half of the modes. The modes have Bose–Einstein statistics, and the structure is frozen at every temperature. Anharmonicity, the long free paths of sound waves, any electrons' heat and a film's interfaces are left out.", "known_error": "It usually reads low, and it failed its check on films. For about 55 bulk oxide glasses at room temperature, it gave a median 0.8 of the measured value, and 0.65 to 1.1 for eight in ten. About a quarter of those were measured as diffusivities, which we multiplied by our own heat capacities. For 19 oxide and nitride films the median was 0.8 too, but that range was 0.5 to 1.6, and it predicted the changes between one laboratory's films no better than assuming none. In–Zn and In–Ga–Zn oxides read 0.45 to 0.75, and no oxide of Hf or Zr could be checked. Other temperatures are nearly unchecked, and the cold values can be much lower still, as Si₃N₄'s was at 100 K.", "at_300_k_w_per_m_k": 0.855, "along_x_y_and_z_at_300_k_w_per_m_k": [0.786, 0.864, 0.914], "by_temperature_w_per_m_k": {"100 K": 0.382, "150 K": 0.551, "200 K": 0.685, "250 K": 0.783, "300 K": 0.855, "400 K": 0.945, "500 K": 0.995, "600 K": 1.03}}, "dielectric_response": {"method": "Perturbation theory in r²SCAN+rVV10 by our DFT code, on a shifted 2×2×2 mesh, with the ions' part from the harmonic modes at Γ. One soft mode can dominate that part in a cell.", "known_error": "These weren't themselves checked against measurements. In 356 oxide cells both constants were a median 2% above those of a method in VASP, whose static constant erred by about 25% against measured oxides. That one was 1.6 to 1.8 times too high for five of nine films with much La or Zr, and only 0.4 to 0.6 of the four highest measured constants, those of Nb₂O₅, SrTa₂O₆, LaLuO₃ and a bismuth borate.", "electronic_dielectric_constant": 4.69, "static_dielectric_constant": 20.7, "mean_born_charges_e": {"Hf": 5.12, "O": -2.51, "Ti": 4.76}}, "run_times": ["r²SCAN+rVV10 relaxation, perturbation theory with a field and Allen–Feldman sums in our DFT code (99 atoms): 745 s on 16 vCPUs (AMD EPYC)."]}